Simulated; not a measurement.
{"formula": "PtZnAl", "space_group": "Cmcm", "property": "plasma frequency and Fermi velocity", "method": {"name": "r²SCAN", "program": "The DFT code and BoltzTraP2 26.3.1", "known_error": "In our tests on 28 metals, its plasma frequencies missed the measured ones by 13% in the median and were mostly too high, most of all in the magnets Fe and FeSn, at 1.7 and 2.6 times the measured."}, "notes": ["BoltzTraP2 interpolated the bands from 380 irreducible k-points. The sums over the Fermi surface are at 300 K, without spin–orbit coupling. The plasma frequency is Drude's, unscreened. All electrons are taken to have one mean free path λ, which isn't calculated. Correlations that make electrons heavier are left out."], "values": {"plasma_frequency_eV": 7.01, "rms_fermi_velocity_1e5_m_per_s": 9.96, "resistivity_times_mean_free_path_1e-16_ohm_m2": 10.4, "lowest_plasma_frequency_eV": 6.31, "highest_plasma_frequency_eV": 7.73, "resistivity_times_mean_free_path_along_best_axis_1e-16_ohm_m2": 8.89, "resistivity_times_mean_free_path_along_worst_axis_1e-16_ohm_m2": 12.4}, "structure": {"cell": {"a": 4.167, "b": 8.452, "c": 5.072}, "sites": [["Pt", "4c", 0, 0.3893, 0.25], ["Zn", "4a", 0, 0, 0], ["Al", "4c", 0, 0.7027, 0.25]], "relaxed_in": "r²SCAN", "starting_structure": "a calculated one from the Alexandria database"}, "ground_state": {"method": "r²SCAN", "program": "dft", "energy_above_hull_meV_per_atom": 111, "magnetic_order": "none"}, "notes_on_the_results": {"notes": ["The plasma frequency is 7.73 eV along a, 6.93 along c and 6.31 along b, with a root mean square of 7.01. On their own k-mesh, these sums have 0.28 states per eV and atom at the Fermi level.", "The resistivity times λ is 8.89 × 10⁻¹⁶ Ω m² along a, 10.4 along c and 12.4 along b, with a harmonic mean of 10.4."]}, "run_times": {"this_property": ["r²SCAN single point with band energies, 2 runs (6 atoms, 480 k-points): 15 s (bands at 156 k-points) and 26 s (bands at 320 k-points) on 4 vCPUs (Intel Xeon).", "r²SCAN single point with band energies (6 atoms, 480 k-points, bands at 380 k-points): 6 s on 16 vCPUs (Intel Xeon).", "BoltzTraP2, band interpolation and Boltzmann transport, 2 runs (6 atoms, 4 bands): 11 s (156 irreducible k-points) and 18 s (380 irreducible k-points) on 4 vCPUs (AMD EPYC).", "Together these used 6.3 vCPU-minutes."]}}